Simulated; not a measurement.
{"formula": "La2SiAs", "space_group": "Cmcm", "property": "orbital make-up of the electronic states", "method": {"name": "r²SCAN+rVV10, with Löwdin's projections of the states", "program": "our DFT code", "known_error": "In our tests on 61 crystals, our DFT code and VASP agreed within 0.05 eV on a centre and 1 point on a share nine times in ten, but another choice of orbitals often changes a share by 10 to 60% of itself, and typically moves a centre by 0.1 eV, or by 0.3 for an early metal's d and 0.7 for a metal's p."}, "notes": ["Our DFT code projects the states on free atoms' orbitals, made orthogonal by Löwdin's method, and our own script averages over energy, so counts and shares are approximate.", "A shell's centre is the mean energy of the middle 80% of its filled states, over all its element's atoms, and its marks are the means around their 10% and 90% points. Its count includes its share of the bonds, so a formally empty shell has one too.", "Energies are from the Fermi level, and states are counted down to −12 eV, or −17 for La 5d, Si 3p, As 4s and As 4p. A shell may have gaps between its marks, so its centre is a mean and needn't be a level. Weight in a distant band can pull a mark far out, and the centre too.", "Densities of states are of both spins, and are converged to about 5%, except beside narrow peaks and in dips. Those at the Fermi level are averaged over about 0.1 eV, so beside a steep edge they take in its tail.", "The rest of the states lies in shells that aren't named, such as most elements' outer s, or in no orbital, as between the atoms. Most metals' empty p shells aren't projected on, so their neighbours' counts and shares take in part of that weight.", "The d shell of La is wide enough to take in part of the neighbours' states, so its weight in the filled states and at the Fermi level can be too high.", "The f shell of La is empty in the free atom, so its count is mixed in from other states, and its weight in the filled states and at the Fermi level depends much on the projection."], "values": {"filled_shells": {"La 5d": {"electrons_per_atom": 2.1, "centre_eV": null, "lower_mark_eV": null, "upper_mark_eV": -0.3}, "La 4f": {"electrons_per_atom": 0.1, "centre_eV": -1.92, "lower_mark_eV": -5.1, "upper_mark_eV": -0.6}, "Si 3p": {"electrons_per_atom": 2.8, "centre_eV": -2.51, "lower_mark_eV": null, "upper_mark_eV": -1.2}, "As 4s": {"electrons_per_atom": 1.5, "centre_eV": -10.21, "lower_mark_eV": -10.5, "upper_mark_eV": -9.9}, "As 4p": {"electrons_per_atom": 3.7, "centre_eV": -2.29, "lower_mark_eV": -3.3, "upper_mark_eV": -1.5}}, "states_at_the_fermi_level_per_eV_per_atom": 0.45, "mean_states_per_eV_per_atom_in_ranges_from_the_fermi_level": {"−1.5 to 0 eV": 0.37, "−0.3 to 0 eV": 0.51, "0 to 0.3 eV": 0.46, "0 to 1.5 eV": 0.66}, "shares_at_the_fermi_level_percent": {"La 5d": 75, "Si 3p": 10, "La 4f": 6, "As 4p": 3, "the rest": 7}, "states_at_the_fermi_level_per_eV_per_atom_of_its_element": {"La 5d": 0.68, "La 4f": 0.051, "Si 3p": 0.18, "As 4s": 0.002, "As 4p": 0.052}}, "structure": {"cell": {"a": 4.48, "b": 24.24, "c": 4.138}, "sites": [["La", "4c", 0, 0.0656, 0.25], ["La", "4c", 0, 0.3125, 0.25], ["Si", "4c", 0, 0.4684, 0.25], ["As", "4c", 0, 0.1877, 0.25]], "relaxed_in": "r²SCAN+rVV10", "starting_structure": "a calculated one from the Alexandria database"}, "ground_state": {"method": "r²SCAN+rVV10", "program": "our DFT code", "energy_above_hull_meV_per_atom": 37, "magnetic_order": "none"}, "notes_on_the_results": {"notes": ["Part of La 5d lies far down, among the s bands, which pull its lower mark down to −7.4 eV, and can pull its centre too, which comes out at −2.25 eV, so neither is given as a value.", "Part of Si 3p lies far down, among the s bands, which pull its lower mark down to −5.7 eV, so that isn't given as a value.", "Within 1.5 eV of the Fermi level the density of states, per eV and atom and averaged over about 0.1 eV, is highest (1.07) at +1.05 eV. Within 1.5 eV of the Fermi level it is lowest (0.081) at −0.70 eV."]}, "run_times": {"this_property": ["Our DFT code, r²SCAN+rVV10 single point with density of states (8 atoms, 576 k-points, 3,600-point k-mesh for the density of states): 52 s on 16 vCPUs (AMD EPYC)."]}}